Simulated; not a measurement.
{"material": "amorphous Ti₀.₇Si₀.₃O₂ on monolayer WS₂", "family": "amorphous insulators on monolayer channels", "design": {"channel": "WS2", "host": "Ti", "guest": "Si", "share": 0.3, "nitrogen": 0}, "what": "one cell of amorphous Ti₀.₇Si₀.₃O₂", "formula": "Ti25O72Si11", "method": "Quenched from the melt with the learned potential PET-MAD, which also gave the vibrations, and relaxed with its cell in r²SCAN (our DFT code). The gap with vibrations is from one snapshot, so its difference from the gap at rest is noisy. A gap is at Γ. It passes over one filled level for every 20 anions, and up to as many empty ones that are spread over fewer than ten atoms. The number of empty levels that are passed over is 1 in r²SCAN, 1 in HSE06, and in dielectric-dependent PBE0 1 at rest and 4 in the snapshot. So those four gaps may not all end on the same level. With 1 empty level passed over in each, and the same filled ones, the gaps would be 3.51, 4.72, 6.02 and 5.64 eV. Our DFT code is version 0.2.0, and VASP is version 6.6.1, in our patched build r10. PET-MAD gives forces in two ways, as the gradient of its energy and by a quicker direct prediction, which needn't agree with it. This cell was quenched with the gradient, and the glasses in the method's own check against measurements with the direct forces. The optical permittivity is from r²SCAN in VASP.", "check_against_measurements": {"summary": "This method failed its check, against 20 barriers for holes by photoemission on MoS₂ and WS₂ of one or more layers. A change of insulator was 1.31 eV off (root mean square), where 0.5 was allowed and predicting no change gives 1.28. The values were 1.0 eV off, and the worst, one each of TiO₂ and ZnO, 2.5 eV. Three changes of channel on silica were 0.95 eV off, against 0.57. Six conduction edges by internal photoemission were from 0.4 eV too low to 1.4 eV too high. These figures are from before hydrogen was tethered to the anions in the melt. The channel's gap, which the barrier for electrons subtracts, is unchecked, as are the density, the permittivity and the bonds.", "properties": {}}, "caveats": ["By our own rule, a cell is partly crystallised if its cations' strongest Bragg peak is over half a perfect crystal's. Glassy ones have 0.15 to 0.4 of it, and some lie between.", "The hybrid's gaps of these glasses can miss those of real films by about 2 eV either way. Silica's is 9.9 eV against a measured 8.9 (Afanas'ev and Stesmans, 2000)."], "quench_ps": 13.8, "partly_crystallised": false, "density_g_cm3": 2.531, "optical_permittivity_zz": 3.286, "gap_ev": {"r2scan": 3.508, "hse06": 4.72, "dielectric_dependent_pbe0": 6.022, "dielectric_dependent_pbe0_with_vibrations": 5.824}, "cations": {"Si": {"anions_around": 4.0, "median_bond_angstrom": 1.623}, "Ti": {"anions_around": 4.72, "median_bond_angstrom": 1.856}}, "largest_force_left_ev_angstrom": 0.035, "structure_from_learned_potential": {"lattice_angstrom": [[12.052, 0.0, 0.0], [0.0, 12.052, 0.0], [0.0, 0.0, 12.052]], "sites_fractional": [["Si", 0.3338, 0.0614, 0.0423], ["O", 0.329, 0.6264, 0.8266], ["O", 0.4661, 0.8553, 0.9445], ["Si", 0.9087, 0.1559, 0.5062], ["O", 0.5764, 0.2963, 0.4095], ["O", 0.0567, 0.7218, 0.3766], ["O", 0.0898, 0.8671, 0.0771], ["Ti", 0.6549, 0.6791, 0.1749], ["O", 0.8632, 0.9533, 0.0567], ["O", 0.9019, 0.7997, 0.9067], ["O", 0.472, 0.5072, 0.3898], ["O", 0.2998, 0.3855, 0.2801], ["O", 0.6045, 0.4944, 0.5612], ["O", 0.28, 0.4143, 0.8501], ["Ti", 0.5283, 0.1822, 0.3163], ["Si", 0.2571, 0.7269, 0.7719], ["Ti", 0.0963, 0.5773, 0.3818], ["O", 0.486, 0.3404, 0.6569], ["Si", 0.2989, 0.5316, 0.9171], ["Ti", 0.0287, 0.3897, 0.5982], ["O", 0.8875, 0.1599, 0.9686], ["Si", 0.8653, 0.4899, 0.7996], ["Ti", 0.1547, 0.9779, 0.1629], ["O", 0.7243, 0.2914, 0.0501], ["O", 0.4326, 0.0421, 0.758], ["O", 0.1663, 0.0446, 0.6906], ["O", 0.2903, 0.7327, 0.0742], ["Ti", 0.0259, 0.5264, 0.9768], ["O", 0.0186, 0.6702, 0.0541], ["O", 0.5882, 0.1607, 0.6015], ["O", 0.673, 0.7094, 0.5368], ["O", 0.6853, 0.0769, 0.9997], ["Ti", 0.2562, 0.2533, 0.2265], ["Ti", 0.4152, 0.8175, 0.0776], ["O", 0.0321, 0.0564, 0.1935], ["Ti", 0.9066, 0.8084, 0.0548], ["O", 0.3214, 0.3105, 0.4967], ["O", 0.1702, 0.2132, 0.854], ["O", 0.6259, 0.5632, 0.0868], ["Ti", 0.5771, 0.6146, 0.4587], ["Si", 0.8833, 0.8817, 0.8006], ["O", 0.3397, 0.2229, 0.7287], ["Si", 0.8121, 0.0472, 0.9706], ["Ti", 0.6007, 0.3264, 0.5547], ["Ti", 0.0468, 0.3674, 0.1847], ["Ti", 0.6858, 0.8233, 0.6297], ["O", 0.0006, 0.9182, 0.7457], ["Ti", 0.1534, 0.7365, 0.0111], ["O", 0.7041, 0.346, 0.6658], ["O", 0.17, 0.3369, 0.1148], ["Ti", 0.2591, 0.1056, 0.791], ["Ti", 0.4988, 0.1856, 0.7361], ["Ti", 0.6434, 0.4745, 0.7154], ["O", 0.057, 0.4942, 0.2673], ["Ti", 0.3277, 0.3586, 0.6318], ["O", 0.8275, 0.3887, 0.8778], ["O", 0.3327, 0.501, 0.5789], ["O", 0.9353, 0.2544, 0.1974], ["O", 0.0526, 0.4996, 0.5025], ["O", 0.449, 0.1212, 0.0327], ["O", 0.6413, 0.6414, 0.3206], ["O", 0.8187, 0.99, 0.8471], ["O", 0.9536, 0.4279, 0.0726], ["O", 0.1644, 0.7639, 0.8629], ["O", 0.0665, 0.4037, 0.8868], ["O", 0.9615, 0.0806, 0.6036], ["O", 0.5204, 0.3371, 0.0362], ["O", 0.2484, 0.5782, 0.4039], ["O", 0.1594, 0.3558, 0.6854], ["O", 0.181, 0.5692, 0.9753], ["Ti", 0.8551, 0.3041, 0.0047], ["O", 0.337, 0.8312, 0.7464], ["O", 0.5733, 0.8342, 0.7296], ["O", 0.2815, 0.0292, 0.9218], ["O", 0.5884, 0.0705, 0.4025], ["O", 0.5673, 0.4798, 0.8448], ["O", 0.5966, 0.1792, 0.1897], ["O", 0.9365, 0.5782, 0.8717], ["O", 0.5661, 0.2085, 0.8554], ["O", 0.3784, 0.1807, 0.2814], ["O", 0.4556, 0.688, 0.521], ["O", 0.2666, 0.7902, 0.4617], ["O", 0.2342, 0.1188, 0.117], ["O", 0.7625, 0.5578, 0.746], ["O", 0.9392, 0.4456, 0.696], ["O", 0.6839, 0.9578, 0.562], ["Si", 0.0521, 0.9889, 0.6444], ["Ti", 0.5387, 0.4735, 0.995], ["O", 0.3337, 0.9451, 0.1163], ["O", 0.3965, 0.5268, 0.0057], ["O", 0.1763, 0.9277, 0.2985], ["O", 0.5343, 0.7711, 0.1547], ["Ti", 0.3112, 0.6613, 0.5327], ["O", 0.2164, 0.6844, 0.6521], ["Ti", 0.589, 0.1934, 0.0343], ["Si", 0.1661, 0.3432, 0.8258], ["Ti", 0.4589, 0.8973, 0.7989], ["Si", 0.6589, 0.0793, 0.5157], ["O", 0.0784, 0.915, 0.536], ["O", 0.8141, 0.8171, 0.7065], ["O", 0.1153, 0.2376, 0.2964], ["O", 0.7749, 0.1496, 0.5043], ["Si", 0.0022, 0.1617, 0.2692], ["O", 0.9548, 0.2807, 0.5267], ["O", 0.7911, 0.7412, 0.1245], ["Ti", 0.139, 0.8437, 0.4192], ["Ti", 0.3446, 0.4473, 0.4106], ["O", 0.9495, 0.1175, 0.3834]]}, "structure_after_r2scan": {"lattice_angstrom": [[12.005, -0.026, 0.007], [-0.026, 12.168, 0.063], [0.007, 0.063, 11.936]], "sites_fractional": [["Si", 0.3323, 0.0581, 0.0444], ["O", 0.3328, 0.6316, 0.8273], ["O", 0.4553, 0.8527, 0.9448], ["Si", 0.909, 0.1567, 0.5023], ["O", 0.5824, 0.2969, 0.4076], ["O", 0.0569, 0.7212, 0.3773], ["O", 0.084, 0.8638, 0.0801], ["Ti", 0.6543, 0.677, 0.1763], ["O", 0.8593, 0.9514, 0.0594], ["O", 0.9023, 0.8006, 0.9096], ["O", 0.4747, 0.5079, 0.3876], ["O", 0.2986, 0.3851, 0.2774], ["O", 0.6076, 0.4922, 0.5619], ["O", 0.2848, 0.4187, 0.8471], ["Ti", 0.5306, 0.1832, 0.3167], ["Si", 0.2565, 0.728, 0.7709], ["Ti", 0.0979, 0.5783, 0.3767], ["O", 0.4885, 0.3409, 0.656], ["Si", 0.302, 0.5342, 0.9161], ["Ti", 0.0311, 0.3881, 0.5957], ["O", 0.8866, 0.1577, 0.9714], ["Si", 0.8687, 0.4877, 0.7982], ["Ti", 0.15, 0.977, 0.1617], ["O", 0.7215, 0.2936, 0.0469], ["O", 0.4298, 0.0454, 0.7618], ["O", 0.1633, 0.0511, 0.6905], ["O", 0.2859, 0.7297, 0.0835], ["Ti", 0.0277, 0.5269, 0.9732], ["O", 0.0183, 0.6669, 0.0544], ["O", 0.589, 0.1619, 0.6038], ["O", 0.6699, 0.7112, 0.5426], ["O", 0.6832, 0.0775, 0.0005], ["Ti", 0.2596, 0.2543, 0.2215], ["Ti", 0.4102, 0.8142, 0.082], ["O", 0.0286, 0.0592, 0.1856], ["Ti", 0.9066, 0.8095, 0.0587], ["O", 0.3274, 0.3117, 0.4918], ["O", 0.176, 0.2178, 0.859], ["O", 0.6264, 0.5583, 0.0935], ["Ti", 0.5787, 0.6151, 0.4624], ["Si", 0.8818, 0.8831, 0.8033], ["O", 0.3399, 0.2238, 0.7257], ["Si", 0.8101, 0.0461, 0.9727], ["Ti", 0.6047, 0.3285, 0.5531], ["Ti", 0.0509, 0.3682, 0.1806], ["Ti", 0.6837, 0.8271, 0.6322], ["O", 0.999, 0.9214, 0.7482], ["Ti", 0.151, 0.7351, 0.0129], ["O", 0.7067, 0.3448, 0.6689], ["O", 0.1731, 0.3381, 0.1079], ["Ti", 0.2576, 0.1084, 0.7928], ["Ti", 0.4973, 0.1867, 0.7366], ["Ti", 0.6433, 0.4693, 0.7201], ["O", 0.0636, 0.4955, 0.2602], ["Ti", 0.3296, 0.3586, 0.628], ["O", 0.836, 0.3861, 0.8783], ["O", 0.33, 0.4997, 0.5747], ["O", 0.9337, 0.2561, 0.1886], ["O", 0.0595, 0.4962, 0.4982], ["O", 0.4488, 0.116, 0.0348], ["O", 0.6451, 0.6428, 0.325], ["O", 0.816, 0.9898, 0.8485], ["O", 0.9556, 0.428, 0.0698], ["O", 0.1644, 0.7641, 0.8635], ["O", 0.0702, 0.4064, 0.8834], ["O", 0.9596, 0.0776, 0.5984], ["O", 0.5125, 0.3329, 0.0495], ["O", 0.25, 0.5808, 0.3973], ["O", 0.1619, 0.3544, 0.6835], ["O", 0.1832, 0.5701, 0.9741], ["Ti", 0.8566, 0.3004, 0.0085], ["O", 0.3326, 0.8345, 0.741], ["O", 0.5701, 0.8393, 0.7322], ["O", 0.2771, 0.0283, 0.9234], ["O", 0.5858, 0.0712, 0.4051], ["O", 0.5689, 0.4697, 0.8524], ["O", 0.6018, 0.1758, 0.1911], ["O", 0.9411, 0.5793, 0.8643], ["O", 0.5622, 0.2132, 0.8585], ["O", 0.3805, 0.1829, 0.28], ["O", 0.4546, 0.6848, 0.5237], ["O", 0.2681, 0.7896, 0.4576], ["O", 0.2336, 0.117, 0.1188], ["O", 0.7615, 0.5533, 0.7491], ["O", 0.9387, 0.4454, 0.6902], ["O", 0.6868, 0.962, 0.5648], ["Si", 0.0512, 0.9904, 0.6449], ["Ti", 0.5385, 0.4669, 0.0036], ["O", 0.3292, 0.9421, 0.1187], ["O", 0.3985, 0.5264, 0.0072], ["O", 0.1693, 0.9318, 0.3007], ["O", 0.5323, 0.7669, 0.1553], ["Ti", 0.3094, 0.6605, 0.5306], ["O", 0.2149, 0.6816, 0.652], ["Ti", 0.587, 0.1932, 0.0346], ["Si", 0.1709, 0.346, 0.8252], ["Ti", 0.4528, 0.8996, 0.7992], ["Si", 0.6593, 0.0822, 0.5174], ["O", 0.0814, 0.9122, 0.541], ["O", 0.8113, 0.8177, 0.7104], ["O", 0.1142, 0.2382, 0.2891], ["O", 0.7743, 0.1541, 0.5022], ["Si", 0.0003, 0.1635, 0.2614], ["O", 0.9588, 0.2789, 0.5241], ["O", 0.7909, 0.7389, 0.1281], ["Ti", 0.1378, 0.8423, 0.4211], ["Ti", 0.3455, 0.4504, 0.4061], ["O", 0.9471, 0.1206, 0.3773]]}, "run_times": ["r²SCAN and HSE06 on the channel in our DFT code, 2 runs (3 to 12 atoms): 22 to 28 s each on 16 vCPUs (AMD EPYC, Intel Xeon).", "melt and quench of the film with PET-MAD, 16 runs (132 atoms): 2,001 to 2,601 s each on 4 vCPUs (AMD EPYC).", "relaxation of the sheet on the film with PET-MAD and D3, 16 runs (168 atoms): 428 to 1,498 s each on 4 vCPUs (AMD EPYC).", "r²SCAN+rVV10 relaxation of the stack in our DFT code, 16 runs (168 atoms): 64 to 154 s each on 16 vCPUs (AMD EPYC, Intel Xeon).", "melt, quench and vibrations of the glass with PET-MAD, on its energy's gradient, 6 runs (108 atoms): 2,874 to 3,163 s each on 4 vCPUs (Intel Xeon).", "r²SCAN relaxation of the glass in our DFT code, 6 runs (108 atoms): 190 to 304 s each on 16 vCPUs (AMD EPYC).", "levels of the glass in our DFT code, once with HSE06 and twice with dielectric-dependent PBE0, 6 runs (108 atoms): 334 to 1,108 s each on 16 vCPUs (AMD EPYC, Intel Xeon)."]}